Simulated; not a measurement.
{"formula": "KHg2InS4", "space_group": "I222", "property": "band gap", "method": {"name": "HSE06, without phonons or spin–orbit coupling, but for the values that name the coupling", "program": "dft", "known_error": "In our tests on 150 semiconductors to which it gave 1 to 4 eV, HSE06 missed the measured gap by 0.3 eV on average, and was up to about 1 eV too narrow in ionic ones."}, "notes": ["HSE06's band edges were sought on its k-mesh, at points where the ground state's bands lie at or near their edges, and where its own levels pointed to a narrower gap. So a place that symmetry doesn't fix is usually taken from those bands, and is only rough.", "The change that spin–orbit coupling makes to the gap is from HSE06 made self-consistent with it.", "Coordinates of k are in the reciprocal axes of the conventional cell."], "values": {"band_gap_eV": 2.61, "gap_type": "indirect", "valence_top_at": "near k = (0.8, 0, 0)", "conduction_bottom_at": "Γ", "least_direct_gap_eV": 2.89, "least_direct_gap_at": "Γ", "band_gap_with_spin_orbit_eV": 2.59, "least_direct_gap_with_spin_orbit_eV": 2.89}, "structure": {"cell": {"a": 6.696, "b": 7.714, "c": 8.283}, "sites": [["K", "2a", 0, 0, 0], ["Hg", "4j", 0, 0.5, 0.1877], ["In", "2c", 0, 0, 0.5], ["S", "8k", 0.218, 0.1834, 0.3281]], "relaxed_in": "r²SCAN+rVV10", "starting_structure": "a calculated one from the Alexandria database"}, "ground_state": {"method": "r²SCAN+rVV10", "program": "dft", "energy_above_hull_meV_per_atom": 15, "band_gap_eV": 1.95, "band_gap_with_spin_orbit_eV": 1.93, "magnetic_order": "none"}, "run_times": {"this_property": ["HSE06 single point with band energies, 2 runs (8 atoms): 9 s (3×3×3 k-mesh, bands at 2 k-points) and 15 s (45 k-points, bands at 5 k-points) on 16 vCPUs (AMD EPYC).", "HSE06+SOC single point with band energies (8 atoms, 3×3×3 k-mesh, bands at 2 k-points): 2.4 min on 16 vCPUs (Intel Xeon).", "Together these used 45 vCPU-minutes."]}}